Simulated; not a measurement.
{"formula": "GdCuSn", "space_group": "P6_3mc", "property": "altermagnetism and spin splitting", "method": {"name": "r²SCAN", "program": "dft", "known_error": "Its classing of a given order agreed with a second analysis for all 137 antiferromagnets in our tests, so it is as sure as the calculated order and structure."}, "notes": ["The values leave out spin–orbit coupling.", "The remaining notes are on the crystal's structure and ground state.", "A real form can lie above another if it is made at high pressure or temperature. DFT can also misrank two forms, as r²SCAN puts rutile above anatase, and hcp Co above bcc.", "r²SCAN can choose the wrong magnetic order in a metal."], "values": {"is_altermagnet": false, "largest_spin_moment_within_a_sphere_μB": 7.11, "best_other_order_less_best_altermagnet_meV_per_magnetic_atom": -17}, "measured": ["Measured: ordered moment 6 μB (polycrystal, for Gd, 4 K, neutron powder diffraction)."], "structure": {"cell": {"a": 4.539, "c": 7.38}, "sites": [["Gd", "2a", 0, 0, 0], ["Cu", "2b", "1/3", "2/3", 0.1818], ["Sn", "2b", "1/3", "2/3", 0.7688]], "relaxed_in": "r²SCAN", "starting_structure": "a calculated one from the Materials Project"}, "ground_state": {"method": "r²SCAN", "program": "dft", "energy_above_hull_meV_per_atom": 6, "magnetic_order": "antiferromagnetic"}, "notes_on_the_results": {"notes": ["In the calculated order, spins are parallel out to 3.69 Å, and opposed in 2/3 of the Gd–Gd pairs at 4.54 Å and in 2/3 at 5.85 Å. The real crystal's pattern can be another.", "It isn't an altermagnet, since a translation takes one spin's atoms to the other's, which makes the two spins' bands the same at every k-point. Of the orders that were searched, the best altermagnet lies 17 meV per Gd higher. That compares the best order of each sort on the structure and k-points of the search's rougher runs, and so leaves out what each gains by relaxing.", "The remaining notes are on the crystal's structure and ground state.", "The crystal lies 6 meV per atom above another structure of this formula, one built by analogy with a form of GdAuSn, in space group F-43m."]}}